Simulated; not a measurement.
{"formula": "ZrIr6Si4", "space_group": "P-6m2", "property": "Mössbauer parameters", "of": {"nucleus": "193Ir"}, "method": {"name": "r²SCAN", "program": "dft", "known_error": "These runs use's own PAW data, which differ from the ground state's."}, "notes": ["Spin–orbit coupling is left out, which can move the gradients at and beside Ir. In our tests it moved some heavy elements' by next to nothing, and Bi's in Bi₂Se₃ by over half."], "values": {"sites": {"Ir1": {"isomer_shift_mm_per_s": -0.7, "quadrupole_splitting_mm_per_s": 2.55, "Vzz_1e21_V_per_m2": 16.5, "asymmetry": 0.14, "Vzz_axis": "at right angles to c"}, "Ir2": {"isomer_shift_mm_per_s": -0.33, "quadrupole_splitting_mm_per_s": -1.39, "Vzz_1e21_V_per_m2": -9.01, "asymmetry": 0.08, "Vzz_axis": "at right angles to c"}}, "mean_isomer_shift_mm_per_s": -0.52}, "structure": {"cell": {"a": 6.952, "c": 3.786}, "sites": [["Zr", "1a", 0, 0, 0], ["Ir", "3j", 0.5322, 0.4678, 0], ["Ir", "3k", 0.1941, 0.8059, 0.5], ["Si", "1c", "1/3", "2/3", 0], ["Si", "3k", 0.8032, 0.1968, 0.5]], "relaxed_in": "r²SCAN", "starting_structure": "a guess, made by putting other elements into another crystal's structure, and relaxing or resizing it with learned potentials"}, "ground_state": {"method": "r²SCAN", "program": "dft", "energy_above_hull_meV_per_atom": 17, "magnetic_order": "none"}, "notes_on_the_results": {"notes": ["The parameters are for atoms at rest. Velocities are for the γ ray of 73 keV. The splitting has the sign of eQVzz, for the ground level's tabulated quadrupole moment Q of +751 mb (Stone, IAEA, INDC(NDS)-0833, 2021). A site's number counts its element's sites in the structure's order.", "By Löwdin's projections in the DFT code, Ir1's d orbitals hold 8.08 electrons, and dxy + dx²−y² − (dxz + dyz)/2 − dz² is +0.05, with z along the axis of Vzz; Ir2's d orbitals hold 8.12 electrons, and dxy + dx²−y² − (dxz + dyz)/2 − dz² is −0.01, with z along the axis of Vzz. These counts move charge from anions to cations, so they compare only between sites with like neighbours, and to about 0.03 electron. A positive imbalance makes Vzz more positive, but uneven p orbitals, which aren't counted, often outweigh it.", "The isomer shift is against Ir metal, from the density at the nucleus by a straight line that is fitted to the measured shifts of 7 sites. So few sites make the known error itself unsure, and five of them are complex ions, which we calculated in salts of our own choice."]}, "run_times": {"this_property": ["r²SCAN single point with electric field gradients (11 atoms, 1,377 k-points): 28 s on 4 vCPUs (Intel Xeon).", "r²SCAN single point with electric field gradients on a coarser k-mesh as a check (11 atoms, 637 k-points): 47 s on 4 vCPUs (Intel Xeon).", "r²SCAN single point (11 atoms, 637 k-points): 30 s on 4 vCPUs (AMD EPYC).", "Together these used 7.0 vCPU-minutes."]}}